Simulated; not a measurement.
{"formula": "CaAl2O4", "space_group": "P2_1/m", "property": "point defect", "of": {"defect": "O vacancy", "site": ["O", "2e", 0.6421, 0.25, 0.0715]}, "method": {"name": "r²SCAN supercell at one k-point, searched from several starting structures in PBEsol, corrected for its size, and set against HSE06's band edges", "program": "VASP 6.6.1, with our DFT code for the band edges and the permittivity, and pydefect 0.10.1 for the correction", "known_error": "Seven anion vacancies' levels were 0.6 eV from measured ones on average; formation energies were 0.5 eV off for Schottky and Frenkel pairs, nearly all in halides, and a like calculation of neutral oxygen vacancies was 0.8 eV off."}, "notes": ["The remaining notes are on the crystal's structure and ground state.", "The gap in r²SCAN is typically 20 to 30% too narrow, by our tests."], "caution": "Some of these results are doubtful; see the notes after them.", "structure": {"cell": {"a": 5.559, "b": 3.762, "c": 7.052, "beta": 101.4}, "sites": [["Ca", "2e", 0.2312, 0.25, 0.4282], ["Al", "2e", 0.3464, 0.25, 0.8712], ["Al", "2e", 0.8442, 0.25, 0.8877], ["O", "2e", 0.0424, 0.25, 0.6969], ["O", "2e", 0.1433, 0.25, 0.0746], ["O", "2e", 0.5568, 0.25, 0.6934], ["O", "2e", 0.6421, 0.25, 0.0715]], "relaxed_in": "r²SCAN", "starting_structure": "a calculated one from the Materials Project"}, "values": {"host_band_gap_eV": 6.88, "stable_charges": [2, 1, 0], "further_charges_may_be_stable": true, "transition_levels": [{"charges": "+2/+1", "above_valence_band_eV": 3.59, "below_conduction_band_eV": 3.29}, {"charges": "+1/0", "above_valence_band_eV": 4.21, "below_conduction_band_eV": 2.67}], "formation_energy_with_fermi_level_at_valence_band_top_eV": {"+2": -6.04, "+1": -2.45, "0": 1.76}, "formation_energy_with_fermi_level_in_mid_gap_eV": 0.84, "growth_for_these_energies": {"favours_the_defect": "most", "chemical_potentials_from_elements_at_0_K_eV": {"O": -5.55}, "in_equilibrium_with": ["solid CaAl₂ from the Materials Project"]}, "opposite_growth": {"chemical_potentials_from_elements_at_0_K_eV": {"O": -1.1}, "in_equilibrium_with": ["O₂ gas at 1000 K and 1 bar"], "adds_to_formation_energy_eV": 4.45}, "unpaired_electrons": {"+2": 0, "+1": 1, "0": 0}, "capture_of_a_carrier": {"charge_before": 1, "captures": "hole", "zero_phonon_line_eV": 3.59, "relaxation_energy_eV": 1.59, "mean_phonon_energy_meV": 73, "huang_rhys_factor": 21.7, "classical_barrier_to_nonradiative_capture_eV": 0.64, "emission_peak_if_radiative_eV": 2.01, "emission_width_at_300_K_eV": 0.85}}, "ground_state": {"method": "r²SCAN", "program": "our DFT code", "energy_above_hull_meV_per_atom": 0, "magnetic_order": "none"}, "notes_on_the_results": {"notes": ["Charges from +2 to 0 were calculated, in a supercell of 112 atoms whose images lie 11.0 Å apart. There, at one mean-value k-point, away from Γ, VASP relaxed eight defect structures with PBEsol, and then, with r²SCAN, the best at each charge that the defect held. A relaxation stops, often at its first step in the second functional, once it is predicted to gain under 4 meV more in the first or 8 meV in the second, and that gain is counted. One that runs out of steps may have up to 50 meV left. The size correction (after Kumagai and Oba) uses a static permittivity of 8.9 to 10.4 by axis. Of three sites it is on the one that is lowest at a charge of +2, by 0.82 and 1.07 eV in PBEsol. Its other charges were started only there, and on another site its levels may differ. Of the four sites that O has, only three were calculated.", "Aligned by the mean electrostatic potential, HSE06's valence-band top lies 0.81 eV below r²SCAN's, and its conduction-band bottom 0.36 eV above r²SCAN's, whose gap is 5.71 eV with the supercell's settings. Unless it is said below, a deep level stays put while those edges move, so its depth changes by that edge's shift.", "At a charge of +2, its 4 nearest Al (at first 1.88 to 1.94 Å away) move about 0.2 Å outwards. At a charge of +1, with one unpaired electron, its 4 nearest Al (at first 1.88 to 1.94 Å away) move about 0.1 Å outwards. At a charge of 0, its 4 nearest Al (at first 1.88 to 1.94 Å away) move about 0.05 Å inwards.", "At a charge of +1 the defect can capture a hole from the valence-band top, which frees 3.59 eV. The atoms then move, by 1.7 amu^½ Å in mass-weighted distance, and give 1.59 eV to phonons, so the emission peaks at 2.01 eV. Of that relaxation, 0.43 eV is the correction for the cell's size, mostly for the ions' polarisation beyond it. The motion and its forces are only those within the cell. By the forces that set off that motion, the phonons' mean energy is 73 meV, and so the Huang–Rhys factor is 22. That makes the band 0.80 eV wide at half its height in the cold, and 0.85 eV at 300 K. The two states' parabolas cross 0.64 eV up, which is the classical barrier to capture without light. Any error in HSE06's gap passes into these energies. Stiff modes rule the phonons' mean energy, so the Huang–Rhys factor is a lower bound. The hole is taken from its band's edge, though by this method it first traps itself in this crystal, by 0.69 eV, which would lower the zero-phonon line by as much. In our tests in GaN, this method's emission peaks were 0.15 to 0.9 eV too low.", "No run was made at a negative charge, since the search stops where PBEsol shows no level of the defect's own for more electrons, so such a state isn't ruled out.", "O₂ is taken as no richer than at 1000 K and 1 bar, and all else is at 0 K. With the Fermi level less than 3.02 eV above the valence-band top its energy is below zero, so it would form until it had pushed the Fermi level back.", "HSE06 often makes so wide a gap too narrow, by a few tenths of an eV or, in the widest, by over 2 eV, so levels may lie further from one edge or both than is given, and one just inside the true gap may be missed. The edges' error also passes into the formation energies of charged states, and of those with a shallow or localised carrier."]}, "run_times": {"this_property": ["Our DFT code, r²SCAN single point (14 atoms, 60 k-points): 4 s on 4 vCPUs (AMD EPYC).", "Our DFT code, HSE06 single point with band energies (14 atoms, 36 k-points, bands at 4 k-points): 27 s on 16 vCPUs (AMD EPYC).", "Our DFT code, r²SCAN single point with band energies (14 atoms, 128 k-points, bands at 4 k-points): 10 s on 4 vCPUs (AMD EPYC).", "Our DFT code, r²SCAN DFPT Γ-point phonons, permittivity and Born charges with their ground state (14 atoms, 60 k-points, further k-points of its own for the field's response): 17 s on 16 vCPUs (AMD EPYC).", "pydefect, finite-size charge corrections, 10 runs: 2 to 3 s each on 4 vCPUs (AMD EPYC), summing to 28 s.", "Its runs, timed or not, include those on the perfect crystal, and any on an element, but not those behind its hull of competing phases."]}}